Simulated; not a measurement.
{"formula": "Sc2(CN2)3", "space_group": "C2/m", "property": "effective masses", "method": {"name": "r²SCAN without spin–orbit coupling or phonons, as the bare bands' conductivity masses, averaged over each edge's carriers at 300 K", "program": "The DFT code and BoltzTraP2 26.3.1", "known_error": "In our tests against HSE06 with spin–orbit coupling, r²SCAN's mean masses were 8% off for the electrons of 12 semiconductors and 13% off for the holes of nine, which were mostly too light."}, "notes": ["A carrier's mass is the harmonic mean over directions.", "The distance to the next band is the least at one k-point, among the states within 0.1 eV of the edge.", "Coordinates of k are in the reciprocal axes of the conventional cell.", "The remaining notes are on the crystal's structure and ground state.", "The gap in r²SCAN is typically 20 to 30% too narrow, by our tests."], "caution": "Some of these results are doubtful; see the notes after them.", "values": {"electron_mass_mₑ": 0.89, "electron_masses_by_direction_mₑ": {"at 2° from c": 0.34, "along b": 2.7, "at 2° from the normal to the bc plane": 18}, "electron_density_of_states_mass_mₑ": 3.2, "effective_density_of_conduction_states_at_300_K_per_cm3": 1.4e+20, "conduction_bottom_at": "near k = (1, 0.46, 0)", "distance_to_the_next_conduction_band_eV": 0.8, "hole_mass_mₑ": 1.4, "hole_masses_by_direction_mₑ": {"at 2° from the normal to the ab plane": 0.64, "along b": 2.1, "at 2° from a": 10}, "hole_density_of_states_mass_mₑ": 2.4, "effective_density_of_valence_states_at_300_K_per_cm3": 9.1e+19, "valence_top_at": "zone-boundary point k = (1, 0, 0)", "distance_to_the_next_valence_band_eV": 0.58}, "structure": {"cell": {"a": 13.624, "b": 3.507, "c": 5.061, "beta": 95.84}, "sites": [["Sc", "4i", 0.1331, 0, 0.5651], ["C", "2a", 0, 0, 0], ["C", "4i", 0.3287, 0, 0.9074], ["N", "4i", 0.0131, 0, 0.2424], ["N", "4i", 0.3087, 0, 0.6628], ["N", "4i", 0.3449, 0, 0.1455]], "relaxed_in": "r²SCAN", "starting_structure": "a calculated one from the Alexandria database"}, "ground_state": {"method": "r²SCAN", "program": "dft", "energy_above_hull_meV_per_atom": 66, "magnetic_order": "none"}, "notes_on_the_results": {"notes": ["HSE06 puts the conduction bottom at zone-boundary point k = (0.5, 0.5, 0), so the electrons' masses may differ from these.", "The remaining notes are on the crystal's structure and ground state.", "The crystal lies 66 meV per atom above another structure of this formula, one from the Materials Project in space group R-3c."]}, "run_times": {"this_property": ["r²SCAN single point with band energies, 2 runs (11 atoms, 80 k-points): 6 s (bands at 1 k-point) and 12 s (bands at 128 k-points) on 4 vCPUs (AMD EPYC).", "r²SCAN single point with band energies, 4 runs (11 atoms, 80 k-points): from 6 s (bands at 290 k-points) to 9 s (bands at 320 k-points) on 16 vCPUs (AMD EPYC), summing to 30 s.", "BoltzTraP2, band interpolation and Boltzmann transport (11 atoms, 3 bands, 636 irreducible k-points): 14 s on 4 vCPUs (AMD EPYC).", "Together these used 10 vCPU-minutes."]}}